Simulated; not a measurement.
{"formula": "CeAcBeN3", "space_group": "P2_1/m", "property": "spin–orbit splittings at the band edges", "method": {"name": "r²SCAN with spin–orbit coupling", "program": "dft", "known_error": "In our tests on 11 semiconductors with no atom heavier than tellurium, r²SCAN's split-off energies were typically 5% under the measured ones (in Carrier and Wei, arXiv:cond-mat/0403409), while its gaps are usually too narrow, and its spin splittings have had only one test against measurement (Sakano et al., arXiv:1205.3005)."}, "notes": ["The bands, and so the gap, were made self-consistent with spin–orbit coupling, with no atom moved.", "The crystal has an inversion, which with time reversal keeps every level twofold, so no band's spins are split.", "Coordinates of k are in the reciprocal axes of the conventional cell.", "The remaining notes are on the crystal's structure and ground state.", "The gap in r²SCAN is typically 20 to 30% too narrow, by our tests."], "values": {"r²SCAN_gap_without_the_coupling_eV": 1.12, "r²SCAN_gap_with_the_coupling_eV": 1.1, "valence_top_at": "near k = (0.5, 0.49, 0)", "conduction_bottom_at": "Γ", "valence_spin_splitting_meV": 0, "valence_spin_splitting_coefficient_α_eV_Å": 0, "conduction_spin_splitting_meV": 0, "conduction_spin_splitting_coefficient_α_eV_Å": 0}, "structure": {"cell": {"a": 7.15, "b": 3.502, "c": 7.527, "beta": 102.16}, "sites": [["Ce", "2e", 0.1831, 0.25, 0.1585], ["Be", "2e", 0.604, 0.25, 0.5692], ["Ac", "2e", 0.2232, 0.25, 0.6798], ["N", "2e", 0.4857, 0.25, 0.3515], ["N", "2e", 0.8455, 0.25, 0.625], ["N", "2e", 0.8494, 0.25, 0.0697]], "relaxed_in": "r²SCAN", "starting_structure": "a calculated one from the Alexandria database"}, "ground_state": {"method": "r²SCAN", "program": "dft", "energy_above_hull_meV_per_atom": 0, "magnetic_order": "none"}, "notes_on_the_results": {"notes": ["Without the coupling, neither edge is a threefold level that lies clear of the other bands, so no split-off energy is given."]}, "run_times": {"this_property": ["r²SCAN+SOC single point with band energies (12 atoms, 48 k-points, with a search for the band edges over many further k-points): 4.7 min on 16 vCPUs (Intel Xeon)."]}}